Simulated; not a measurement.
{"formula": "Pd2PtSn4", "space_group": "R-3m", "property": "plasma frequency and Fermi velocity", "method": {"name": "r²SCAN", "program": "The DFT code and BoltzTraP2 26.3.1", "known_error": "In our tests on 28 metals, its plasma frequencies missed the measured ones by 13% in the median and were mostly too high, most of all in the magnets Fe and FeSn, at 1.7 and 2.6 times the measured."}, "notes": ["BoltzTraP2 interpolated the bands from 144 irreducible k-points. The sums over the Fermi surface are at 300 K, without spin–orbit coupling. The plasma frequency is Drude's, unscreened. All electrons are taken to have one mean free path λ, which isn't calculated. Correlations that make electrons heavier are left out."], "values": {"plasma_frequency_eV": 6.29, "rms_fermi_velocity_1e5_m_per_s": 10.1, "resistivity_times_mean_free_path_1e-16_ohm_m2": 12.9, "lowest_plasma_frequency_eV": 4.8, "highest_plasma_frequency_eV": 6.92, "resistivity_times_mean_free_path_along_best_axis_1e-16_ohm_m2": 10.6, "resistivity_times_mean_free_path_along_worst_axis_1e-16_ohm_m2": 22.5}, "structure": {"cell": {"a": 4.269, "c": 28.186}, "sites": [["Pd", "6c", 0, 0, 0.0977], ["Pt", "3a", 0, 0, 0], ["Sn", "6c", 0, 0, 0.1987], ["Sn", "6c", 0, 0, 0.3785]], "relaxed_in": "r²SCAN", "starting_structure": "a calculated one from the Alexandria database"}, "ground_state": {"method": "r²SCAN", "program": "dft", "energy_above_hull_meV_per_atom": 24, "magnetic_order": "none"}, "notes_on_the_results": {"notes": ["The plasma frequency is 6.92 eV in the ab plane and 4.80 along c, with a root mean square of 6.29. On their own k-mesh, these sums have 0.32 states per eV and atom at the Fermi level.", "The resistivity times λ is 10.6 × 10⁻¹⁶ Ω m² in the ab plane and 22.5 along c, with a harmonic mean of 12.9."]}, "run_times": {"this_property": ["r²SCAN single point with band energies, 2 runs (7 atoms, 392 k-points): 15 s (bands at 66 k-points) and 22 s (bands at 144 k-points) on 4 vCPUs (AMD EPYC).", "r²SCAN single point with band energies (7 atoms, 392 k-points, bands at 320 k-points): 14 s on 16 vCPUs (AMD EPYC).", "BoltzTraP2, band interpolation and Boltzmann transport, 2 runs (7 atoms, 6 bands): 12 s (66 irreducible k-points) and 16 s (144 irreducible k-points) on 4 vCPUs (AMD EPYC).", "Together these used 8.1 vCPU-minutes."]}}